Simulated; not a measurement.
{"material": "amorphous SiO₂/largely crystalline HfO₂ with an oxide layer of 75% C and 25% Lu", "family": "dipole layers between amorphous silica and largely crystalline hafnia", "design": {"dopant": "Lu", "codopant": "C", "share": 75}, "added_cations_1e14_per_cm2": {"C": 5.44, "Lu": 1.81}, "method": "Learned potentials made this structure. NEP89 quenched the two films, and PET-MAD relaxed them, and then, with every mass set to 25 u, melted the middle of the stack at 5000 K, held it at 3200 K for 4.5 ps, cooled it to 1400 K in 9 ps and then to 100 K, and relaxed it. r²SCAN at 500 eV (PAW, Γ point, dipole correction) then relaxed it for up to 12 steps, towards 0.12 eV/Å. Atoms tagged 0 stayed where the potentials put them, and those tagged 2 moved as one body. The undoped stacks' and crystalline oxides' values were calculated beforehand in the DFT code, with the same PAW files. A threshold shift is the vacuum step of a blank, which is the same stack with a layer of HfO₂, less this stack's. In trials with C alone, no chain of bonds joined the silica to the hafnia in 12 of 16 cells. The shift of such a cell is that of two separate faces with the oxide between them, and not of a bonded gate stack. About half of the carbon was free CO₂.", "check_against_measurements": "This method missed its check: for six elements, differences between mean shifts were 0.32 V off, where 0.25 was allowed and predicting no change gives 0.44. That supports a large change's direction, and not its size. The other quantities are unchecked. No measured shift was compared for C. No measured shift was compared for Lu.", "limits": "There is no silicon channel, gate metal or fixed charge, and the layer was put at the interface by hand. The potentials have no explicit long-range electrostatics. PET-MAD's energies favour large dipoles more than r²SCAN's do, so it probably exaggerates differences between layers. The slab's free faces can set its gap. The melt's height is fixed by an assumed volume for each oxide, which the added thickness mostly repeats.", "note": "This is one small glass. Its step scatters from glass to glass by 0.6 to 1.2 V, depending on the layer, so only the mean of many is a prediction. A state's shares are as the DFT code divides it among the atoms, and another division would give other shares.", "zero_of_the_shifts": "The blank only adds HfO₂ to HfO₂, which should shift nothing, yet its vacuum step lies 0.26 ± 0.05 V from that of the stack with no layer, for an unknown cause. So the zero of these shifts is unsure by about that much, and those from the blank were mostly more negative than the measured ones.", "threshold_shift_of_all_cells_V": {"mean": -0.466, "standard_error": 0.112, "cells": 119, "mean_from_the_stack_with_no_layer": -0.196}, "r2SCAN": {"vacuum_step_hafnia_less_silica_eV": -0.158, "slab_gap_eV": 4.332, "highest_filled_state_shares": {"O": 0.95, "Si": 0.0, "Hf": 0.05, "Lu": 0.0, "C": 0.0}, "lowest_empty_state_shares": {"O": 0.69, "Si": 0.25, "Hf": 0.01, "Lu": 0.01, "C": 0.03}, "threshold_shift_V": -0.389, "largest_force_left_eV_per_angstrom": 0.741, "dopants": {"C": {"effective_coordination_number": 2.39, "oxygen_bond_angstrom": 1.219, "share_of_its_oxygens_on_Si": 0.07, "share_of_its_oxygens_on_Hf": 0.2}, "Lu": {"effective_coordination_number": 5.12, "oxygen_bond_angstrom": 2.18, "share_of_its_oxygens_on_Si": 0.3, "share_of_its_oxygens_on_Hf": 0.3}}, "Si_O_Si_bridges": 47, "oxygens_on_one_Si": 2, "O_O_bonds": 0}, "structure_from_the_learned_potentials": {"cell_angstrom": [10.5, 10.5, 30.0], "elements": "O O Si Si O O O O O Si O O O Si Si Si O O Si O Si O O Si O Si O Si O O O O O O O Si Si O Si O Si Si Si O O O Si Si O Si O O O O Si O O Si O O O O O O Si O O O O O Si O Hf O O O O Hf Hf Hf O O O O O Hf O Hf O Hf O O O O Hf Hf O O Hf O O O Hf Hf Hf O O O O Hf O O Hf O O Hf Hf O O O O O O O O Hf O Hf O O O O Hf O O O Hf Hf O Hf O O Hf O O Lu O O O C C O O C Lu O C O O O C O O C O O O", "tags": "01011100010100111110101100111011011000000010000101000001101110110101001122121222111121212111222212121112122211222112112212211112111212212221121211111111111111111111111", "positions_angstrom": [[4.548, 9.423, 6.248], [9.833, 3.476, 9.325], [1.286, 8.733, 8.857], [0.614, 2.554, 9.714], [4.165, 1.806, 13.104], [3.686, 0.867, 10.674], [8.358, 1.677, 8.418], [8.595, 7.397, 7.711], [8.01, 4.345, 7.523], [4.559, 6.515, 10.204], [7.079, 8.586, 5.758], [0.497, 1.518, 10.937], [4.397, 6.359, 8.635], [4.321, 5.8, 7.138], [5.638, 8.541, 12.03], [3.649, 0.464, 12.258], [8.896, 8.666, 9.97], [7.721, 5.295, 12.443], [9.101, 5.943, 11.822], [0.946, 1.65, 8.4], [9.36, 7.317, 9.164], [2.76, 8.645, 8.169], [5.97, 1.438, 9.668], [4.058, 3.389, 13.465], [8.089, 6.135, 5.532], [7.242, 4.876, 6.179], [7.149, 9.169, 11.863], [4.424, 1.947, 9.726], [4.674, 9.733, 12.605], [6.336, 0.711, 5.276], [4.884, 8.044, 10.651], [3.174, 5.854, 10.787], [6.229, 2.314, 7.315], [5.766, 7.126, 12.906], [0.538, 7.82, 16.093], [0.662, 1.818, 6.789], [0.393, 9.435, 6.182], [3.767, 2.085, 8.25], [6.037, 2.273, 5.718], [2.039, 2.406, 6.213], [8.977, 3.139, 7.987], [6.831, 1.205, 8.316], [0.809, 0.008, 11.45], [0.237, 0.528, 5.883], [6.647, 10.227, 7.695], [4.456, 2.57, 5.577], [3.451, 2.866, 6.832], [8.745, 8.861, 11.58], [1.895, 8.942, 5.74], [2.964, 4.256, 10.903], [9.952, 2.892, 6.704], [6.951, 3.549, 5.206], [3.434, 4.455, 7.115], [9.718, 8.455, 5.589], [8.378, 7.651, 6.124], [4.274, 3.396, 10.461], [1.729, 3.668, 10.095], [3.227, 8.516, 6.595], [9.86, 9.981, 12.035], [2.804, 4.016, 12.544], [3.337, 3.624, 14.938], [3.613, 6.975, 6.268], [5.335, 4.372, 13.185], [5.753, 5.604, 10.814], [6.135, 9.835, 6.198], [8.985, 6.082, 10.17], [0.512, 7.299, 9.033], [10.344, 5.149, 12.423], [0.296, 9.447, 7.795], [5.799, 5.492, 6.572], [6.146, 5.588, 12.39], [1.31, 9.532, 10.248], [1.475, 0.122, 23.264], [5.31, 8.876, 22.785], [1.033, 5.32, 19.09], [0.107, 0.126, 24.737], [3.538, 5.394, 19.13], [9.312, 1.872, 24.364], [1.474, 7.122, 23.263], [9.312, 8.87, 24.367], [6.374, 5.336, 19.147], [8.353, 8.83, 15.272], [1.131, 0.114, 21.14], [6.438, 8.981, 19.128], [5.355, 7.125, 24.743], [7.742, 7.051, 19.428], [8.167, 0.122, 24.793], [5.012, 5.429, 20.545], [2.587, 1.872, 22.98], [10.241, 5.332, 20.699], [3.893, 7.485, 20.298], [4.073, 0.129, 20.319], [0.108, 7.125, 24.738], [8.167, 3.623, 24.791], [4.06, 8.871, 24.368], [6.724, 7.122, 23.269], [6.355, 7.083, 21.097], [0.06, 5.378, 22.78], [10.446, 1.852, 20.668], [7.835, 1.872, 22.981], [8.134, 3.574, 16.988], [8.342, 7.275, 17.496], [9.69, 8.643, 17.416], [1.475, 3.622, 23.264], [10.421, 8.932, 20.698], [8.166, 7.121, 24.794], [5.356, 0.124, 24.742], [7.836, 5.373, 22.98], [1.544, 6.056, 15.235], [5.117, 1.742, 20.688], [7.838, 8.872, 22.981], [5.356, 3.624, 24.743], [4.059, 5.372, 24.369], [9.191, 7.08, 20.92], [8.976, 0.039, 17.471], [4.06, 1.871, 24.37], [5.162, 8.996, 20.646], [6.38, 3.687, 21.164], [0.06, 8.876, 22.781], [5.309, 5.377, 22.786], [1.25, 7.137, 21.066], [0.107, 3.624, 24.736], [2.914, 3.623, 24.791], [9.182, 0.214, 20.826], [6.117, 8.3, 15.584], [7.672, 3.636, 19.621], [1.018, 2.139, 18.866], [6.724, 0.121, 23.27], [6.545, 0.138, 21.171], [1.258, 3.612, 21.074], [6.444, 1.864, 19.186], [2.915, 0.122, 24.792], [2.238, 7.004, 19.212], [0.06, 1.877, 22.778], [2.588, 8.872, 22.977], [8.883, 8.86, 19.334], [9.311, 5.372, 24.366], [6.723, 3.623, 23.269], [5.308, 1.878, 22.785], [2.347, 3.717, 19.216], [0.794, 8.502, 18.82], [2.914, 7.122, 24.79], [7.786, 0.171, 19.381], [2.587, 5.372, 22.979], [8.763, 2.513, 12.95], [10.098, 1.851, 17.317], [9.162, 3.572, 21.046], [1.114, 2.266, 13.776], [8.837, 5.256, 19.21], [8.062, 1.719, 13.419], [8.088, 4.415, 16.173], [3.928, 3.332, 20.402], [5.034, 3.572, 16.444], [0.613, 2.056, 14.905], [1.036, 4.47, 13.935], [2.349, 6.973, 17.09], [1.485, 6.947, 16.145], [2.088, 0.029, 12.486], [0.576, 0.963, 15.534], [2.887, 3.408, 17.132], [3.84, 3.537, 16.287], [8.931, 2.043, 19.106], [9.131, 7.497, 12.35], [7.229, 8.552, 15.44], [8.074, 5.22, 15.359], [7.36, 0.94, 13.916], [0.06, 3.142, 15.516]]}, "structure_after_r2SCAN": {"cell_angstrom": [10.5, 10.5, 30.0], "elements": "O O Si Si O O O O O Si O O O Si Si Si O O Si O Si O O Si O Si O Si O O O O O O O Si Si O Si O Si Si Si O O O Si Si O Si O O O O Si O O Si O O O O O O Si O O O O O Si O Hf O O O O Hf Hf Hf O O O O O Hf O Hf O Hf O O O O Hf Hf O O Hf O O O Hf Hf Hf O O O O Hf O O Hf O O Hf Hf O O O O O O O O Hf O Hf O O O O Hf O O O Hf Hf O Hf O O Hf O O Lu O O O C C O O C Lu O C O O O C O O C O O O", "tags": "01011100010100111110101100111011011000000010000101000001101110110101001122121222111121212111222212121112122211222112112212211112111212212221121211111111111111111111111", "positions_angstrom": [[4.548, 9.423, 6.248], [9.824, 3.474, 9.324], [1.286, 8.733, 8.857], [0.608, 2.557, 9.706], [4.154, 1.817, 13.08], [3.678, 0.89, 10.664], [8.358, 1.677, 8.418], [8.595, 7.397, 7.711], [8.01, 4.345, 7.523], [4.562, 6.53, 10.2], [7.079, 8.586, 5.758], [0.497, 1.514, 10.915], [4.397, 6.359, 8.635], [4.321, 5.8, 7.138], [5.643, 8.553, 12.02], [3.646, 0.472, 12.242], [8.893, 8.668, 9.965], [7.696, 5.288, 12.45], [9.063, 5.922, 11.781], [0.946, 1.65, 8.4], [9.355, 7.318, 9.164], [2.76, 8.645, 8.169], [5.97, 1.445, 9.665], [3.995, 3.401, 13.403], [8.089, 6.135, 5.532], [7.242, 4.876, 6.179], [7.156, 9.176, 11.866], [4.428, 1.961, 9.72], [4.686, 9.754, 12.58], [6.336, 0.711, 5.276], [4.893, 8.059, 10.637], [3.171, 5.868, 10.767], [6.229, 2.314, 7.315], [5.758, 7.145, 12.899], [0.345, 7.902, 15.901], [0.662, 1.818, 6.789], [0.393, 9.435, 6.182], [3.767, 2.085, 8.25], [6.037, 2.273, 5.718], [2.039, 2.406, 6.213], [8.977, 3.139, 7.987], [6.831, 1.205, 8.316], [0.808, 0.011, 11.45], [0.237, 0.528, 5.883], [6.647, 10.227, 7.695], [4.456, 2.57, 5.577], [3.451, 2.866, 6.832], [8.753, 8.853, 11.579], [1.895, 8.942, 5.74], [2.953, 4.268, 10.843], [9.952, 2.892, 6.704], [6.951, 3.549, 5.206], [3.434, 4.455, 7.115], [9.718, 8.455, 5.589], [8.378, 7.651, 6.124], [4.28, 3.426, 10.417], [1.732, 3.68, 10.019], [3.227, 8.516, 6.595], [9.875, 9.957, 12.028], [2.754, 3.984, 12.456], [3.169, 3.658, 14.815], [3.613, 6.975, 6.268], [5.266, 4.393, 13.15], [5.754, 5.626, 10.813], [6.135, 9.835, 6.198], [8.931, 6.077, 10.133], [0.512, 7.299, 9.033], [10.312, 5.097, 12.303], [0.296, 9.447, 7.795], [5.799, 5.492, 6.572], [6.124, 5.6, 12.396], [1.316, 9.535, 10.243], [1.161, 0.097, 23.046], [4.996, 8.851, 22.567], [0.74, 5.315, 18.874], [-0.207, 0.1, 24.519], [3.236, 5.359, 18.954], [8.998, 1.846, 24.146], [1.16, 7.097, 23.045], [8.998, 8.845, 24.149], [6.07, 5.311, 18.908], [8.166, 8.816, 14.992], [0.817, 0.102, 20.911], [6.149, 8.945, 18.897], [5.041, 7.1, 24.525], [7.461, 7.035, 19.186], [7.853, 0.096, 24.575], [4.734, 5.407, 20.331], [2.273, 1.847, 22.763], [9.938, 5.315, 20.479], [3.606, 7.461, 20.09], [3.777, 0.085, 20.096], [-0.206, 7.1, 24.52], [7.853, 3.597, 24.573], [3.745, 8.845, 24.15], [6.41, 7.097, 23.051], [6.071, 7.054, 20.866], [-0.254, 5.352, 22.562], [10.135, 1.824, 20.452], [7.521, 1.847, 22.763], [7.698, 3.559, 16.795], [8.124, 7.272, 17.255], [9.45, 8.66, 17.22], [1.16, 3.597, 23.046], [10.117, 8.918, 20.486], [7.852, 7.096, 24.576], [5.041, 0.099, 24.524], [7.522, 5.348, 22.762], [1.362, 6.153, 15.037], [4.805, 1.699, 20.47], [7.524, 8.846, 22.763], [5.042, 3.599, 24.525], [3.745, 5.346, 24.151], [8.885, 7.059, 20.686], [8.674, 0.031, 17.254], [3.746, 1.846, 24.152], [4.877, 8.967, 20.426], [6.061, 3.674, 20.942], [-0.254, 8.851, 22.563], [4.995, 5.352, 22.568], [0.944, 7.107, 20.858], [-0.207, 3.598, 24.518], [2.6, 3.598, 24.573], [8.868, 0.199, 20.608], [5.895, 8.697, 15.473], [7.369, 3.609, 19.422], [0.702, 2.135, 18.629], [6.41, 0.096, 23.052], [6.244, 0.102, 20.949], [0.947, 3.59, 20.855], [6.14, 1.834, 18.98], [2.601, 0.096, 24.574], [1.953, 6.989, 19.028], [-0.254, 1.852, 22.561], [2.274, 8.847, 22.759], [8.594, 8.849, 19.115], [8.997, 5.347, 24.148], [6.409, 3.597, 23.051], [4.994, 1.852, 22.567], [2.038, 3.696, 19.042], [0.514, 8.49, 18.632], [2.6, 7.096, 24.573], [7.471, 0.142, 19.161], [2.273, 5.347, 22.761], [8.196, 2.269, 12.942], [9.74, 1.89, 17.114], [8.853, 3.549, 20.833], [0.85, 2.238, 13.597], [8.54, 5.226, 18.987], [7.551, 1.603, 13.647], [7.259, 4.441, 16.135], [3.611, 3.274, 20.194], [4.817, 3.242, 16.298], [0.246, 2.04, 14.68], [0.973, 4.448, 13.87], [2.137, 7.033, 16.917], [1.289, 7.032, 15.963], [2.096, 0.029, 12.475], [0.023, 0.935, 15.246], [2.655, 3.372, 16.972], [3.625, 3.407, 16.158], [8.614, 2.022, 18.895], [9.12, 7.469, 12.316], [7.026, 8.739, 15.256], [6.881, 5.278, 15.45], [6.904, 0.96, 14.373], [-0.187, 3.16, 15.323]]}, "run_times": ["melt and quench of 2 cells with the learned potential PET-MAD, 64 runs (167 atoms): 2,391 to 5,762 s each on 4 vCPUs (AMD EPYC, Intel Xeon).", "r²SCAN relaxation, 122 runs (167 atoms): 195 to 1,183 s each on 16 vCPUs (AMD EPYC, Intel Xeon).", "HSE06 single point, 4 runs (167 atoms): 502 to 599 s each on 16 vCPUs (AMD EPYC).", "r²SCAN relaxation (167 atoms): 534 s on 16 vCPUs (AMD EPYC)."]}